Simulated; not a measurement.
{"formula": "Mg12In6Al", "space_group": "R-3", "property": "Bader charges", "method": {"name": "r²SCAN, with Bader's analysis of the density", "program": "our DFT code", "known_error": "In our tests on over 100 crystals, our DFT code's and VASP's mean charges of an element differed by 0.01 e in the median, and by about 0.3 e at most, in perchlorates, where our DFT code's match a calculation with all the electrons."}, "notes": ["A Bader charge is not an oxidation state: in a salt it's usually smaller, and in an alloy it also counts how the atoms share the space.", "Our own script averages the atoms' charges, and gives any maximum of the density on a bond between two like atoms of a non-metal or metalloid to those atoms.", "Electrons between the atoms, as in an electride, count as an atom's unless the density has a maximum there."], "structure": {"cell": {"a": 12.94, "c": 9.229}, "sites": [["Mg", "18f", 0.0475, 0.2358, 0.0772], ["Mg", "18f", 0.0591, 0.2361, 0.4216], ["In", "18f", 0.0497, 0.2147, 0.7487], ["Al", "3a", 0, 0, 0]], "relaxed_in": "r²SCAN", "starting_structure": "a calculated one from the Alexandria database"}, "values": {"mean_charges_e": {"Mg": 1.28, "In": -2.32, "Al": -1.43}, "mean_basin_volumes_Å3": {"Mg": 9.8, "In": 49.2, "Al": 33.6}}, "ground_state": {"method": "r²SCAN", "program": "our DFT code", "energy_above_hull_meV_per_atom": 102, "magnetic_order": "none"}, "run_times": {"this_property": ["Our DFT code, r²SCAN single point with Bader charges (19 atoms, 6×6×6 k-mesh): 12 s on 16 vCPUs (AMD EPYC)."]}}